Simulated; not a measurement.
{"material": "amorphous Ba₀.₈Ta₀.₂O₁.₃ on GaN", "family": "amorphous insulators on GaN and silicon carbide", "design": {"channel": "GaN", "host": "Ba", "guest": "Ta", "share": 0.2, "nitrogen": 0}, "what": "one cell of amorphous Ba₀.₈Ta₀.₂O₁.₃", "formula": "Ba32Ta8O52", "method": "Quenched from the melt with the learned potential PET-MAD, which also gave the vibrations, and relaxed with its cell in r²SCAN (our DFT code). The gap with vibrations is from one snapshot, so its difference from the gap at rest is noisy. A gap is at Γ. It passes over one filled level for every 20 anions, and up to as many empty ones that are spread over fewer than ten atoms. Our DFT code is version 0.2.0, and VASP is version 6.6.1, in our patched build r10. PET-MAD gives forces in two ways, as the gradient of its energy and by a quicker direct prediction, which needn't agree with it. This cell was quenched with the gradient, and the glasses in the method's own check against measurements with the direct forces. The optical permittivity is from r²SCAN in VASP.", "check_against_measurements": {"summary": "Barriers for holes were compared with 18 photoemission values from three groups, mostly of simple oxides on GaN. A change of insulator within one group's values was 0.63 eV off, against 1.03 eV for predicting no change, but among the metal oxides alone it was hardly better than predicting no change. Barriers for electrons failed the same check (1.6 eV off, no better than no change), and oxynitrides, the interface's own dipole and the other properties are unchecked.", "properties": {"barrier for holes": {"bar": "missed, with an error in a change of 0.63 eV, where 0.5 was allowed and predicting no change gives 1.03", "least_change_taken_as_resolved": "0.65 eV"}}, "failed": {"barrier for electrons": "an error in a change of 1.63 eV, against a bar of 0.50 and 1.60 for predicting no change"}}, "known_limit": "Against 12 measured cases on GaN and SiC, ten of this method's conduction edges were within about 0.8 eV, as often high as low. MgO's was about 3 eV too low, and that of an oxide of Al and Ti 1.5 eV too high. So a change in the barrier for electrons between insulators was no better than predicting none.", "caveats": ["By our own rule, a cell is partly crystallised if its cations' strongest Bragg peak is over half a perfect crystal's. Glassy ones have 0.15 to 0.4 of it, and some lie between.", "The hybrid's gaps of these glasses can miss those of real films by about 2 eV either way. Silica's is 9.9 eV against a measured 8.9 (Afanas'ev and Stesmans, 2000), and MgO's barriers on GaN are 2.3 eV for holes and 0.1 for electrons, against a measured 1.2 and 2.8 (Supardan and colleagues, 2019)."], "quench_ps": 13.8, "partly_crystallised": false, "density_g_cm3": 5.731, "optical_permittivity_zz": 3.495, "gap_ev": {"r2scan": 3.028, "hse06": 3.919, "dielectric_dependent_pbe0": 4.943, "dielectric_dependent_pbe0_with_vibrations": 4.785}, "cations": {"Ba": {"anions_around": 5.375, "median_bond_angstrom": 2.686}, "Ta": {"anions_around": 4.375, "median_bond_angstrom": 1.865}}, "largest_force_left_ev_angstrom": 0.077, "structure_from_learned_potential": {"lattice_angstrom": [[12.733, 0.0, 0.0], [0.0, 12.733, 0.0], [0.0, 0.0, 12.733]], "sites_fractional": [["Ba", 0.5496, 0.497, 0.758], ["Ta", 0.4449, 0.6509, 0.5436], ["Ba", 0.0123, 0.0693, 0.2908], ["Ba", 0.3517, 0.0545, 0.7772], ["Ta", 0.2615, 0.1756, 0.446], ["Ba", 0.6999, 0.243, 0.7472], ["Ba", 0.5733, 0.0124, 0.9832], ["Ba", 0.1818, 0.5904, 0.7543], ["O", 0.6398, 0.8318, 0.0875], ["Ba", 0.4555, 0.5349, 0.0529], ["O", 0.4435, 0.9271, 0.6415], ["O", 0.7446, 0.0719, 0.6537], ["Ba", 0.0029, 0.3779, 0.448], ["Ta", 0.1149, 0.8328, 0.8443], ["O", 0.1818, 0.9485, 0.776], ["O", 0.8642, 0.3583, 0.8432], ["O", 0.0769, 0.4633, 0.0389], ["Ba", 0.8255, 0.8329, 0.4094], ["O", 0.8438, 0.8161, 0.6068], ["Ta", 0.9317, 0.3951, 0.7197], ["Ba", 0.6526, 0.8936, 0.6395], ["O", 0.3461, 0.6828, 0.6446], ["Ba", 0.7831, 0.1653, 0.4762], ["O", 0.0418, 0.6743, 0.8848], ["O", 0.5737, 0.3736, 0.1656], ["Ta", 0.4027, 0.3075, 0.8989], ["Ta", 0.6711, 0.4685, 0.2162], ["O", 0.4136, 0.7299, 0.4256], ["Ba", 0.876, 0.7295, 0.7819], ["Ba", 0.2391, 0.5763, 0.3856], ["O", 0.6088, 0.5971, 0.1875], ["Ba", 0.5363, 0.3283, 0.4537], ["O", 0.4227, 0.5095, 0.5141], ["Ba", 0.1413, 0.3333, 0.1933], ["O", 0.0915, 0.4815, 0.311], ["O", 0.9035, 0.0155, 0.4496], ["Ba", 0.4387, 0.7723, 0.8107], ["Ba", 0.2444, 0.8634, 0.588], ["O", 0.3747, 0.2178, 0.5277], ["Ba", 0.7344, 0.5437, 0.5287], ["O", 0.2483, 0.748, 0.8611], ["O", 0.6378, 0.3758, 0.6185], ["O", 0.3722, 0.4541, 0.8329], ["O", 0.2858, 0.2146, 0.3061], ["O", 0.1375, 0.778, 0.4291], ["O", 0.6759, 0.833, 0.861], ["O", 0.9743, 0.8254, 0.2533], ["O", 0.5781, 0.6666, 0.6049], ["O", 0.4413, 0.1703, 0.9539], ["O", 0.1218, 0.8557, 0.9965], ["Ba", 0.2679, 0.371, 0.6371], ["Ba", 0.1835, 0.642, 0.0297], ["O", 0.8848, 0.3027, 0.6183], ["Ba", 0.9332, 0.9021, 0.047], ["O", 0.3013, 0.2516, 0.8054], ["O", 0.1557, 0.6906, 0.2219], ["O", 0.6348, 0.8924, 0.4075], ["Ta", 0.1158, 0.8123, 0.2875], ["Ta", 0.6751, 0.745, 0.9764], ["O", 0.8486, 0.0482, 0.1624], ["O", 0.2488, 0.0328, 0.4647], ["Ba", 0.3091, 0.896, 0.0693], ["O", 0.3416, 0.3486, 0.0293], ["O", 0.892, 0.5316, 0.682], ["O", 0.1552, 0.5214, 0.5553], ["O", 0.0464, 0.2082, 0.0736], ["O", 0.6013, 0.153, 0.383], ["O", 0.4266, 0.9311, 0.9104], ["O", 0.0747, 0.3894, 0.7466], ["O", 0.875, 0.6143, 0.4107], ["O", 0.9704, 0.8907, 0.8433], ["Ba", 0.6721, 0.0149, 0.2518], ["Ba", 0.4755, 0.0017, 0.4516], ["O", 0.1851, 0.9291, 0.2406], ["O", 0.5461, 0.3312, 0.8597], ["O", 0.092, 0.7681, 0.699], ["Ba", 0.5106, 0.7698, 0.2411], ["O", 0.9579, 0.2574, 0.3039], ["Ba", 0.1268, 0.2981, 0.9281], ["Ba", 0.9497, 0.5889, 0.2385], ["Ba", 0.9378, 0.9885, 0.649], ["Ba", 0.8689, 0.2423, 0.1257], ["O", 0.8013, 0.4599, 0.1478], ["O", 0.4882, 0.0108, 0.1627], ["O", 0.6824, 0.4448, 0.3594], ["O", 0.5856, 0.6357, 0.9306], ["Ba", 0.0108, 0.663, 0.5456], ["O", 0.8133, 0.7039, 0.9944], ["O", 0.3795, 0.7043, 0.1061], ["Ba", 0.4375, 0.2044, 0.165], ["Ba", 0.9119, 0.5217, 0.9692], ["O", 0.1526, 0.2516, 0.5038]]}, "structure_after_r2scan": {"lattice_angstrom": [[12.216, 0.013, -0.27], [0.013, 12.457, 0.667], [-0.27, 0.667, 12.748]], "sites_fractional": [["Ba", 0.6024, 0.4658, 0.7879], ["Ta", 0.433, 0.6355, 0.553], ["Ba", 0.0095, 0.0901, 0.3006], ["Ba", 0.3532, 0.0838, 0.742], ["Ta", 0.2368, 0.2068, 0.4414], ["Ba", 0.7186, 0.1819, 0.7698], ["Ba", 0.568, 0.0739, 0.005], ["Ba", 0.1962, 0.5702, 0.8374], ["O", 0.566, 0.7514, 0.036], ["Ba", 0.4871, 0.5374, 0.0592], ["O", 0.4403, 0.9259, 0.6502], ["O", 0.7624, 0.0626, 0.6452], ["Ba", 0.9775, 0.3985, 0.3832], ["Ta", 0.1206, 0.8388, 0.8465], ["O", 0.1864, 0.955, 0.7573], ["O", 0.9106, 0.276, 0.8005], ["O", 0.0826, 0.4052, 0.9506], ["Ba", 0.8352, 0.8206, 0.406], ["O", 0.8426, 0.8021, 0.5977], ["Ta", 0.926, 0.4005, 0.7065], ["Ba", 0.6472, 0.8959, 0.6049], ["O", 0.3145, 0.6363, 0.6398], ["Ba", 0.78, 0.1929, 0.4725], ["O", 0.0508, 0.6886, 0.9256], ["O", 0.6118, 0.3625, 0.1636], ["Ta", 0.3849, 0.3142, 0.9228], ["Ta", 0.7008, 0.4438, 0.2459], ["O", 0.4084, 0.744, 0.4449], ["Ba", 0.883, 0.7149, 0.7737], ["Ba", 0.2737, 0.5255, 0.3269], ["O", 0.6378, 0.5789, 0.2326], ["Ba", 0.5192, 0.305, 0.4937], ["O", 0.4257, 0.5027, 0.4986], ["Ba", 0.166, 0.3458, 0.1293], ["O", 0.0842, 0.5257, 0.1695], ["O", 0.8659, 0.0153, 0.4236], ["Ba", 0.4531, 0.8071, 0.8336], ["Ba", 0.2528, 0.8535, 0.6021], ["O", 0.3177, 0.2354, 0.5631], ["Ba", 0.7319, 0.5335, 0.5272], ["O", 0.2614, 0.7551, 0.8918], ["O", 0.6382, 0.3345, 0.6505], ["O", 0.405, 0.4632, 0.8558], ["O", 0.2924, 0.2925, 0.3258], ["O", 0.0982, 0.8659, 0.4506], ["O", 0.6932, 0.801, 0.8467], ["O", 0.0059, 0.8703, 0.2306], ["O", 0.5675, 0.6409, 0.6272], ["O", 0.3478, 0.1812, 0.0132], ["O", 0.1306, 0.8982, 0.9841], ["Ba", 0.2613, 0.4114, 0.6382], ["Ba", 0.1923, 0.7059, 0.0891], ["O", 0.8884, 0.3679, 0.5725], ["Ba", 0.9272, 0.9398, 0.0214], ["O", 0.2806, 0.2788, 0.8163], ["O", 0.135, 0.6899, 0.3247], ["O", 0.6364, 0.8694, 0.3812], ["Ta", 0.1321, 0.8374, 0.3158], ["Ta", 0.6975, 0.7225, 0.9778], ["O", 0.7715, 0.0748, 0.0654], ["O", 0.2591, 0.0652, 0.4253], ["Ba", 0.304, 0.9857, 0.0594], ["O", 0.3596, 0.3798, 0.0528], ["O", 0.8267, 0.5067, 0.7313], ["O", 0.1495, 0.4701, 0.4736], ["O", 0.0415, 0.1767, 0.0965], ["O", 0.5669, 0.1497, 0.3873], ["O", 0.4369, 0.9782, 0.9008], ["O", 0.0626, 0.4659, 0.7022], ["O", 0.8942, 0.6001, 0.4206], ["O", 0.9703, 0.8944, 0.8269], ["Ba", 0.698, 0.0481, 0.2715], ["Ba", 0.4424, 0.9684, 0.3851], ["O", 0.2581, 0.8916, 0.2545], ["O", 0.5286, 0.2706, 0.8963], ["O", 0.0992, 0.7546, 0.719], ["Ba", 0.5174, 0.7569, 0.242], ["O", 0.8572, 0.2254, 0.281], ["Ba", 0.0956, 0.2152, 0.9057], ["Ba", 0.9341, 0.6484, 0.2298], ["Ba", 0.954, 0.9726, 0.6214], ["Ba", 0.8488, 0.2548, 0.0892], ["O", 0.8394, 0.4628, 0.1917], ["O", 0.4906, 0.0211, 0.1855], ["O", 0.6992, 0.3958, 0.3897], ["O", 0.697, 0.5786, 0.9516], ["Ba", 0.0631, 0.6368, 0.5365], ["O", 0.8233, 0.7506, 0.0584], ["O", 0.3709, 0.6333, 0.1733], ["Ba", 0.4496, 0.2258, 0.2051], ["Ba", 0.9451, 0.5286, 0.002], ["O", 0.0861, 0.2182, 0.4437]]}, "run_times": ["r²SCAN and HSE06 on the channel's crystal in our DFT code (4 atoms): 11 s on 16 vCPUs (Intel Xeon).", "melt and quench of the insulator on the channel with PET-MAD, 10 runs (269 atoms): 877 to 1,383 s each on 16 vCPUs (AMD EPYC, Intel Xeon).", "r²SCAN relaxation of the stack in our DFT code, 10 runs (359 atoms): 505 to 1,134 s each on 16 vCPUs (Intel Xeon).", "melt, quench and vibrations of the glass with PET-MAD, on its energy's gradient, 6 runs (92 atoms): 3,122 to 3,246 s each on 4 vCPUs (AMD EPYC).", "r²SCAN relaxation of the glass in our DFT code, 6 runs (92 atoms): 206 to 1,725 s each on 16 vCPUs (AMD EPYC, Intel Xeon).", "levels of the glass in our DFT code, once with HSE06 and twice with dielectric-dependent PBE0, 6 runs (92 atoms): 307 to 773 s each on 16 vCPUs (AMD EPYC, Intel Xeon)."]}